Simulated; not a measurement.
{"formula": "CrMoSe2S2", "space_group": "P-6m2", "property": "Bader charges", "method": {"name": "r²SCAN+rVV10, with Bader's analysis of the density", "program": "our DFT code", "known_error": "In our tests on over 100 crystals, our DFT code's and VASP's mean charges of an element differed by 0.01 e in the median, and by about 0.3 e at most, in perchlorates, where our DFT code's match a calculation with all the electrons."}, "notes": ["A Bader charge is not an oxidation state: in a salt it's usually smaller, and in an alloy it also counts how the atoms share the space.", "Our own script averages the atoms' charges, and gives any maximum of the density on a bond between two like atoms of a non-metal or metalloid to those atoms.", "The remaining notes are on the crystal's structure and ground state.", "r²SCAN+rVV10 can choose the wrong magnetic order, or give one to a crystal that really has none."], "caution": "The crystal's structure or ground state is in some doubt; see the notes after the results.", "values": {"mean_charges_e": {"Cr": 1.11, "Mo": 1.33, "Se": -0.55, "S": -0.67}, "mean_basin_volumes_Å3": {"Cr": 9.9, "Mo": 12.6, "Se": 24.2, "S": 21.6}}, "structure": {"cell": {"a": 3.221, "c": 12.692}, "sites": [["Cr", "1a", 0, 0, 0], ["Mo", "1d", "1/3", "2/3", 0.5], ["Se", "2h", "1/3", "2/3", 0.1254], ["S", "2g", 0, 0, 0.3786]], "relaxed_in": "r²SCAN+rVV10", "starting_structure": "a calculated one, made by putting other elements into a structure from the Materials Project or the Crystallography Open Database and relaxing it with the learned potential PET-OMat"}, "ground_state": {"method": "r²SCAN+rVV10", "program": "our DFT code", "energy_above_hull_meV_per_atom": 89, "magnetic_order": "antiferromagnetic"}, "notes_on_the_results": {"notes": ["The remaining notes are on the crystal's structure and ground state.", "The crystal's relaxation moved far from the starting structure.", "The crystal's relaxation began in space group Amm2 with 6 atoms in the primitive cell, and ended within 0.03 Å of the higher symmetry of space group P-6m2.", "Calculated moments can open a gap as narrow as this crystal's in one that is really a metal, as r²SCAN's do in TaSe₂, though a real gap may also be wider."]}, "run_times": {"this_property": ["Our DFT code, r²SCAN+rVV10 single point with Bader charges (24 atoms, 80 k-points, spin-polarised): 58 s on 16 vCPUs (AMD EPYC)."]}}